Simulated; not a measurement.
{"formula": "La3NiAlS7", "space_group": "P6_3", "property": "lattice thermal conductivity", "of": {"temperature_K": 300}, "method": {"name": "the phonons' Boltzmann equation with three-phonon, four-phonon and isotope scattering but none by spins, and wave-like tunnelling between branches, on forces from r²SCAN", "program": "The DFT code, phono3py 4.13 and FourPhonon 1.3, with our own scripts for the force constants", "known_error": "In our test of r²SCAN near 300 K on 44 crystals that are bonded in three dimensions, it lay typically 13% above single crystals' measured values and 50% above polycrystals', and one in ten was off by a factor of 2. None of those was a metal or a magnet, or held hydrogen."}, "notes": ["The crystal is taken as perfectly ordered, and any mixing of its elements on one kind of site, as in a solid solution, would usually lower the conductivity, and greatly if their masses differ widely.", "The conductivity is a mean over directions, for the perfect lattice as it is at 0 K, whether or not that survives to this temperature.", "The force constants were fitted to the forces in 58 randomly displaced supercells, with Born charges found by perturbation theory with PBEsol+U, on the crystal as relaxed in that, with a U of 6.2 eV on Ni.", "The forces are those of the antiferromagnetic state that was calculated, at 0 K. Heat that the spins carry is left out, and so is their scattering of phonons. That scattering would lower the lattice's part, above all where the spins are disordered. In our test at 300 K, MnF₂, MnO and MnTe, and NiO and Fe₂O₃ with a U, came out at 0.7 to 1.4 times their measured conductivities, but Cr₂O₃ at 3.4 times.", "The strongest bonds set the cubic forces' share, which says little of a loosely held atom.", "The carriers' medians are weighted by the heat that each mode carries, and that of the free path needn't be the product of the other two. These medians follow whichever modes still carry the heat, so more scattering can raise them.", "Branches are counted from the lowest at each wavevector.", "The phonons' mesh has 225 wavevectors, and a listed mode's share of the heat is that of all its equivalent wavevectors together. The modes nearest Γ also stand for the longer waves that the mesh misses, so their shares, and those of the lowest frequencies, depend on the mesh.", "Tunnelling between branches is in the conductivity, and is left out of the shares of the heat and of the medians.", "The grains' walls are taken to scatter every phonon. The values by axis within one grain have the bulk crystal's tunnelling.", "An element's sites are numbered in the order in which the structure lists them.", "The heat capacity and the diffusivity too are the vibrations' alone.", "Wavevectors q are in the reciprocal axes of the conventional cell.", "The remaining notes are on the crystal's structure and ground state.", "r²SCAN can choose the wrong magnetic order, or give one to a crystal that really has none."], "caution": "The crystal's structure or ground state is in some doubt; see the notes after the results.", "structure": {"cell": {"a": 10.134, "c": 6.13}, "sites": [["La", "6c", 0.1439, 0.3736, 0], ["Ni", "2a", 0, 0, 0.3053], ["Al", "2b", "1/3", "2/3", 0.4229], ["S", "2b", "1/3", "2/3", 0.7846], ["S", "6c", 0.0875, 0.2227, 0.5644], ["S", "6c", 0.0999, 0.579, 0.2793]], "relaxed_in": "r²SCAN", "starting_structure": "a calculated one from the Materials Project"}, "values": {"conductivity_W_per_m_K": 1.8, "conductivity_by_axis_W_per_m_K": {"a": 1.6, "b": 1.6, "c": 2.4}, "isotopically_pure_conductivity_W_per_m_K": 1.8, "conductivity_in_100_nm_grains_W_per_m_K": 1.2, "conductivity_by_axis_within_one_100_nm_grain_W_per_m_K": {"a": 1.0, "b": 1.0, "c": 1.6}, "frequency_below_which_heat_is_carried_in_100_nm_grains_cm-1": {"50%": 44, "90%": 111}, "percent_of_heat_by_the_lowest_three_branches_in_100_nm_grains": 67, "lattice_thermal_diffusivity_mm2_per_s": 1.1, "isochoric_heat_capacity_MJ_per_m3_K": 1.66, "heat_carriers": {"median_free_path_nm": 48, "median_speed_km_per_s": 2.5, "median_lifetime_ps": 15, "percent_of_heat_capacity_that_carries_half_the_heat": 0.42}, "frequency_below_which_heat_is_carried_cm-1": {"50%": 35, "90%": 83}, "percent_of_heat_by_frequency_cm-1": {"0 to 40": 60, "40 to 60": 20, "60 to 80": 10, "80 to 100": 3, "100 to 120": 2, "120 to 140": 2, "over 140": 4}, "percent_of_heat_by_branch": {"1": 28, "2": 25, "3": 25, "4": 3, "5": 2, "6": 2, "7 to 72": 15}, "modes_that_carry_the_most_heat": [{"branch": 3, "at": "q = (1/5, 0, 1/9)", "equivalent_wavevectors": 12, "frequency_cm-1": 45, "speed_km_per_s": 3.9, "lifetime_ps": 14, "percent_of_heat": 8.0}, {"branch": 3, "at": "q = (1/5, 0, 0)", "equivalent_wavevectors": 6, "frequency_cm-1": 35, "speed_km_per_s": 3.9, "lifetime_ps": 21, "percent_of_heat": 7.6}, {"branch": 1, "at": "q = (1/5, 0, 0)", "equivalent_wavevectors": 6, "frequency_cm-1": 21, "speed_km_per_s": 2.7, "lifetime_ps": 40, "percent_of_heat": 6.9}, {"branch": 3, "at": "q = (0, 0, 1/9)", "equivalent_wavevectors": 2, "frequency_cm-1": 25, "speed_km_per_s": 4.1, "lifetime_ps": 59, "percent_of_heat": 6.6}, {"branch": 2, "at": "q = (1/5, 0, 1/9)", "equivalent_wavevectors": 12, "frequency_cm-1": 27, "speed_km_per_s": 2.6, "lifetime_ps": 24, "percent_of_heat": 6.4}, {"branch": 2, "at": "q = (1/5, 0, 0)", "equivalent_wavevectors": 6, "frequency_cm-1": 22, "speed_km_per_s": 2.7, "lifetime_ps": 36, "percent_of_heat": 6.2}, {"branch": 1, "at": "q = (1/5, 0, 1/9)", "equivalent_wavevectors": 12, "frequency_cm-1": 20, "speed_km_per_s": 2.1, "lifetime_ps": 32, "percent_of_heat": 5.6}, {"branch": 1, "at": "q = (1/5, 0, 2/9)", "equivalent_wavevectors": 12, "frequency_cm-1": 32, "speed_km_per_s": 2.5, "lifetime_ps": 18, "percent_of_heat": 3.5}], "heat_capacity_weighted_anharmonic_linewidth_percent_of_frequency": 2.3, "cubic_forces_at_classical_thermal_displacements_percent_of_harmonic": 18, "four_phonon_percent_of_heat_carrying_phonons_scattering": 4, "tunnelling_percent_of_conductivity": 11}, "ground_state": {"method": "r²SCAN", "program": "dft", "energy_above_hull_meV_per_atom": 0, "magnetic_order": "antiferromagnetic"}, "notes_on_the_results": {"notes": ["The conductivity would be 4% higher without four-phonon scattering, and unchanged in the relaxation-time approximation.", "Our own correction for the longest sound waves, which phono3py's mesh samples poorly, gives 18% of the conductivity.", "Tunnelling isn't calculated again for the mean values without four-phonon scattering, with one isotope of each element and in grains, but is held at 0.20 W/(m K).", "By the fitted force constants, the lowest optical mode at Γ is 51 cm⁻¹, moving the atoms mostly perpendicular to c, with 83% of its kinetic energy on La and 15% on S; and the lowest mode of the waves that double the cell, at M, is 41 cm⁻¹, moving the atoms mostly perpendicular to c, with 78% of its kinetic energy on La and 19% on S (11% on S3).", "A separate calculation of its harmonic spectrum, by frozen waves, found no imaginary mode at its own wavevectors.", "The remaining notes are on the crystal's structure and ground state.", "Without a U, the gap in r²SCAN of a compound with moments on an open d shell can be several times too narrow."]}, "run_times": {"this_property": ["Drawing of randomly displaced supercells: 2 s on 4 vCPUs (AMD EPYC).", "r²SCAN single point, 62 runs (spin-polarised): from 26 s (72 atoms, 3 k-points) to 4.1 min (120 atoms, 12 k-points) on 16 vCPUs, summing to 62 min.", "PBEsol+U single point (24 atoms, 36 k-points, spin-polarised): 52 s on 4 vCPUs (AMD EPYC).", "PBEsol+U single point (24 atoms, 112 k-points, spin-polarised): 29 s on 16 vCPUs (AMD EPYC).", "PBEsol+U relaxation (24 atoms, 36 k-points, spin-polarised, 6 steps): 38 s on 16 vCPUs (AMD EPYC).", "PBEsol+U single point with band energies, 2 runs (24 atoms, 112 k-points, spin-polarised): 59 s (bands at 35 k-points) and 66 s (bands at 33 k-points) on 16 vCPUs (AMD EPYC).", "PBEsol+U DFPT permittivity and Born charges with their ground state (24 atoms, 45 k-points, 288-point k-mesh for the field's response in a reduced basis, spin-polarised): 11 min on 32 vCPUs (Intel Xeon).", "phono3py and FourPhonon, phonon Boltzmann transport with three-phonon scattering and randomly sampled four-phonon processes, after a fit of force constants to given forces (24 atoms, 225 three-phonon q-points): 8.4 min on 16 vCPUs (Intel Xeon).", "Together these used 25 vCPU-hours."]}}